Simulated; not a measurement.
{"formula": "NaBa2TcH6", "space_group": "Fm-3m", "property": "band gap", "method": {"name": "HSE06, without phonons or spin–orbit coupling, but for the values that name the coupling", "program": "dft", "known_error": "In our tests on 150 semiconductors to which it gave 1 to 4 eV, HSE06 missed the measured gap by 0.3 eV on average, and was up to about 1 eV too narrow in ionic ones."}, "structure": {"cell": {"a": 8.166}, "sites": [["Na", "4a", 0, 0, 0], ["Ba", "8c", 0.25, 0.25, 0.25], ["Tc", "4b", 0.5, 0.5, 0.5], ["H", "24e", 0.2766, 0, 0]], "relaxed_in": "r²SCAN", "starting_structure": "a calculated one from the Open Quantum Materials Database"}, "values": {"band_gap_eV": 2.14, "gap_type": "indirect", "valence_top_at": "Γ", "conduction_bottom_at": "X", "least_direct_gap_eV": 2.43, "least_direct_gap_at": "X", "band_gap_with_spin_orbit_eV": 2.13}, "ground_state": {"method": "r²SCAN", "program": "dft", "energy_above_hull_meV_per_atom": 0, "band_gap_eV": 1.27, "magnetic_order": "none"}, "notes_on_the_results": {"notes": ["The gap with spin–orbit coupling is HSE06's, less the 0.01 eV that the coupling takes from the gap in r²SCAN on this structure."]}, "run_times": {"this_property": ["HSE06 single point with band energies, 2 runs (10 atoms, 5×5×5 k-mesh): 7 s (bands at 3 k-points) and 19 s (bands at 1 k-point) on 16 vCPUs.", "r²SCAN+SOC single point with band energies (10 atoms, 4×4×4 k-mesh, with a search for the band edges over many further k-points): 6 s on 16 vCPUs (Intel Xeon).", "Together these used 8.5 vCPU-minutes.", "Of these, the runs added for a study of the band edges with spin–orbit coupling (methods run: r²SCAN+SOC) used 96 vCPU-seconds.", "A calculation may also rest on runs that weren't added for it."]}}